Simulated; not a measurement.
{"fragment": "OH", "formula": "HO", "covered_by": "O*, 17 in the cell, or 15.2 a nm²", "face": "Mo(110)", "about": "Part of a network of reactions for the thermal atomic layer deposition of Mo on itself. The slab was cut from the crystal at rev-vdW-DF2's lattice (a = 3.149 Å), and is 6.7 Å thick, with its lowest 50% of atoms held. In rev-vdW-DF2's tests of this slab with Cl, CO and an adatom, a finer k-mesh than the energies' moved an energy of adsorption by up to 0.03 eV (1.5%), a wider cell (where the site was the same) by 0.02 eV (0.8%), and more held layers by 0.02 eV (0.9%), where the percentages are of those energies' mean size. ", "method": "Plane-wave PAW DFT in our DFT code. rev-vdW-DF2 made the structures and vibrations, from starts that learned potentials proposed, and r²SCAN+rVV10, optB88-vdW and RPBE are single points on those structures. optB88-vdW is close kin to rev-vdW-DF2, so their agreement shows little. RPBE has no dispersion, so it binds large fragments too weakly, to the slab and to each other. A star marks what is adsorbed. Energies are electronic, with no zero-point energy unless they say so. PET-MAD ran with D3 dispersion. The slab is Mo64, with its lowest 32 atoms held, in a cell of 1.12 nm² by 22.5 Å, with a dipole correction. Its k-mesh is 2×2 shifted for structures and 3×3 for energies, which are extrapolated from a Gaussian smearing of 0.2 eV. Each energy had a search for lower electronic states. rev-vdW-DF2's also tested for a magnet, and the other methods have spin only where it found one. In a bond or a structure the slab's atoms are marked (s) and the layer's (l), and z is from the slab's highest atom under the layer alone. Atoms count as bonded within 1.22 times the sum of their covalent radii plus 0.1 Å, and hollows of different stacking aren't told apart. Wavenumbers are with the slab held still, so by the reduced mass the stretch of a bond to one of its atoms is too low, by up to about half where that atom is much the lighter. The layer is held still too, so the stretch of a heavy atom's bond to one of its light atoms can be several times too low. The layer's copies are spectators, and whatever the equation names is added to them. Every structure has that same count, which stay whole on the slab but are arranged anew, and its energy is taken against the layer alone, as its own search arranged it, which needn't be the lowest way. What is added can squeeze the spectators into the rest of a small cell, which can cost more than on a wide face at this coverage. Only a metal atom that is added, bare or in a complex, may bond to spectators, and not if one of its ligands is their like. Any other bond to one counts as another species, and so as another step. Whether such a layer would form, or last at a process's temperature, isn't tested here.", "the_layer_alone_in_rev-vdW-DF2": {"copies_by_their_bonds": {"O to 3 Mo": 12, "O to 4 Mo": 4, "O to 5 Mo": 1}, "copies_under_a_slab_atom": 1, "it_rebuilds_the_face": "It moves atoms of the slab by up to about 1.1 Å."}, "known_errors": ["Against 9 binding energies of H, O and small molecules on Ru, Rh and Ir, derived from measurements, the mean absolute error was 0.33 eV (29% of the mean size) in rev-vdW-DF2, 0.49 (43%) in r²SCAN+rVV10, 0.33 (29%) in optB88-vdW and 0.29 (25%) in RPBE. In rev-vdW-DF2, all of them were too strong. RPBE's error is mostly that of NH₃ and two alkanes, which it binds too weakly or not at all. In rev-vdW-DF2, 7 differences between them of over 0.2 eV (0.61 on average) were 25% off, and 100% had the right sign. So rev-vdW-DF2 missed our pass mark (0.2 eV and 25%, with differences under 50% off and 85% right in sign). Trends between faces are barely tested. No measured case had a halogen, a precursor or a large ligand, or was on Mo or a compound.", "That check is of clean faces. Among spectators only two values were checked, water's binding among O on Ru and CO's barrier to burning among O on Rh (with 0.44 of a layer, against the measured 0.5), and the mean absolute error was 0.18 eV (20% of the mean size) in rev-vdW-DF2, 0.33 (37%) in r²SCAN+rVV10, 0.18 (21%) in optB88-vdW and 0.27 (30%) in RPBE. These are too few for a pass.", "A lower arrangement may exist. A fragment that is no step's reactant has seldom had such a start.", "Of 161 random states and tops on covered faces, a search twice as long from another seed found one lower by over 0.1 eV for 29 (18%), by 1.12 eV at most, and only a higher one for 25. It found one for 1 of the 2 that had none.", "In 14 random cases with no spin in the narrower cells, VASP's r²SCAN+rVV10 gave the saddles' heights over their two ends within 0.008 eV of this program's on average (1.0% of their mean size), and 0.04 eV at worst."], "search": "The learned potential PET-MAD relaxed 72 starts, and then 32 changes to the lowest. Some were set aside, as one of the slab's atoms left its site (9 starts); it bonded to a spectator (8 starts); two spectators came within bonding distance (5 starts). Another learned potential relaxed the lowest again. DFT relaxed 2 of the proposed structures.", "reaction": "H2O(g) → OH* + 0.5 H2(g)", "its_energy_eV": {"covered": {"rev-vdW-DF2": -0.17, "r²SCAN+rVV10": -0.19, "optB88-vdW": -0.23, "RPBE": 0.17, "range": "0.40 eV, 211% of their mean size (0.06 eV without RPBE)", "signs": "differ, but only by RPBE's"}, "clean": {"rev-vdW-DF2": -1.41, "r²SCAN+rVV10": -1.56, "optB88-vdW": -1.47, "RPBE": -0.88}}, "rise_from_the_clean_face_eV": {"rev-vdW-DF2": 1.25, "r²SCAN+rVV10": 1.37, "optB88-vdW": 1.24, "RPBE": 1.05, "range": "0.32 eV, 26% of their mean size (0.13 eV without RPBE)", "signs": "agree"}, "in_rev-vdW-DF2": {"bonded": "O to 1 Mo", "bonded_on_the_clean_face": "O to 3 Mo", "bonds_to_the_slab_Å": {"O1–Mo(s)": [1.9]}, "own_bonds_Å": {"O1–H2": 0.98}, "bader_charge_e": -0.38, "bader_charges_e": {"O1": -0.95, "H2": 0.57}, "work_function_eV": {"the_layer_alone": 6.29, "with_it": 6.31}, "wavenumbers_cm-1": "179 215 343 599 800 3620", "to_the_nearest_spectators_Å": ["O1–O(l) 2.54", "O1–O(l) 2.65", "O1–O(l) 2.72"], "structure_Å": "O1 0.00 0.00 2.19; H2 -0.07 0.90 2.57; Mo(s) -0.34 -0.09 0.33; O(l) -0.93 -1.91 0.80; O(l) -1.90 1.08 0.68; O(l) 0.62 1.77 0.22"}, "notes_on_the_results": {"doubts": ["OH*, with the layer, moves an atom of the slab by about 1.37 Å, so it doesn't simply lie on the face as that was cut."]}, "run_times": ["a search for a fragment's layers with the learned potential PET-MAD (89 atoms): 1,288 s on 16 vCPUs (AMD EPYC).", "anneals by molecular dynamics, and relaxations with a learned potential, and not DFT (81 atoms): 111 s on one shared H100.", "relaxations with a learned potential, and not DFT, 2 runs (81 to 83 atoms): 2 s each on one shared H100.", "rev-vdW-DF2 relaxation of a slab in our DFT code, 7 runs (81 to 83 atoms): 48 to 114 s each on 16 vCPUs (AMD EPYC, Intel Xeon).", "rev-vdW-DF2 single point on a slab in our DFT code, with a search for lower electronic states, 3 runs (81 to 83 atoms): 49 to 464 s each on 16 vCPUs (AMD EPYC, Intel Xeon).", "a search for a fragment's poses with the learned potential PET-MAD (66 atoms): 62 s on 16 vCPUs (AMD EPYC).", "a search for a fragment's poses among spectators with the learned potential PET-MAD (83 atoms): 238 s on 16 vCPUs (Intel Xeon).", "r²SCAN+rVV10 single point on a slab in our DFT code, with a search for lower electronic states, 2 runs (81 to 83 atoms): 146 to 321 s each on 16 vCPUs (AMD EPYC).", "optB88-vdW single point on a slab in our DFT code, with a search for lower electronic states, 2 runs (81 to 83 atoms): 49 to 61 s each on 16 vCPUs (AMD EPYC).", "RPBE single point on a slab in our DFT code, with a search for lower electronic states, 2 runs (81 to 83 atoms): 39 to 63 s each on 16 vCPUs (AMD EPYC).", "rev-vdW-DF2 force constants of an adsorbate by finite differences in our DFT code (83 atoms): 216 s on 16 vCPUs (AMD EPYC)."]}